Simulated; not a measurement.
{"formula": "SrCr2O4", "space_group": "Pmmn", "property": "phonon spectrum", "method": {"name": "harmonic phonons by finite displacements in r²SCAN+U", "program": "The DFT code for the forces and phonopy 4.13 for the interpolation, with our own scripts for the force constants and sums", "known_error": "In our tests of r²SCAN on magnetic insulators, mostly with a U, the highest optical frequency at Γ, without any longitudinal shift, was typically 1% from the measured one and at worst 35% (17 crystals), and the entropy, which lacks the spins' part, up to 22% too low (4)."}, "notes": ["The force constants are from frozen waves at 8 distinct wavevectors, on a superlattice that is at least 10 Å across. One 10.5 Å across wasn't run, since it might have passed our limits on one calculation's memory, time or number of runs.", "Its magnetic state has less symmetry than its space group, as has any distortion that comes with it, which can split modes, and where it makes two kinds of one named point, the softer is listed.", "The LO–TO splitting is from Born charges and ε∞ found by perturbation theory with PBEsol+U, on the crystal as relaxed in PBEsol+U, with a U of 2.8 eV on Cr, so the longitudinal modes and the highest frequency are less sure than the rest.", "The optical frequencies at Γ are without the shift of the longitudinal modes.", "The sums over the modes are given whether or not the crystal survives to each temperature, and leave out anharmonicity, thermal expansion and the spins' part.", "An instability between the calculated wavevectors could be missed, as could a weak one to a uniform strain.", "The Debye temperature is that of a Debye spectrum with the same mean frequency, and can lie far from the usual one, which rests on the sound waves.", "The dispersion's lines are in the reciprocal axes of the conventional cell, and run from Γ up to the wave that doubles the primitive cell. A point with * is interpolated, which is least sure for the lowest branches, and can make a real mode imaginary. At ζ = 0 the longitudinal modes have their shift for that direction.", "Wavevectors q are in the reciprocal axes of the conventional cell.", "The remaining notes are on the crystal's structure and ground state.", "In our tests on oxides, the gap in r²SCAN with a U missed measured ones by 0.5 eV on average, and was about as often too wide as too narrow.", "r²SCAN+U can choose the wrong magnetic order, or give one to a crystal that really has none."], "caution": "The crystal's structure or ground state is in some doubt; see the notes after the results.", "values": {"has_imaginary_modes": false, "highest_frequency_cm-1": 669, "optical_frequencies_at_gamma_cm-1": [51, 75, 83, 102, 102, 128, 137, 139, 145, 150, 156, 166, 182, 228, 231, 234, 241, 253, 254, 258, 263, 264, 267, 281, 282, 308, 309, 323, 325, 340, 341, 379, 380, 404, 405, 410, 416, 420, 422, 428, 429, 435, 437, 437, 438, 446, 449, 450, 453, 455, 457, 458, 462, 463, 465, 467, 467, 472, 472, 480, 483, 487, 491, 495, 495, 516, 528, 531, 534, 536, 558, 563, 570, 573, 585, 593, 596, 601, 607, 608, 667], "highest_longitudinal_frequency_at_gamma_cm-1": 668, "frequencies_at_zone_boundary_cm-1": {"q = (0, 1/2, 0)": [32, 32, 45, 45, 95, 95, 103, 103, 120, 120, 143, 143, 144, 144, 161, 161, 237, 237, 255, 255, 256, 256, 260, 260, 279, 279, 287, 287, 308, 308, 324, 324, 341, 341, 380, 380, 405, 405, 412, 412, 421, 421, 429, 429, 435, 435, 438, 438, 449, 449, 450, 450, 457, 457, 462, 462, 463, 463, 467, 467, 471, 471, 483, 483, 488, 488, 495, 495, 520, 520, 535, 535, 551, 551, 571, 571, 580, 580, 599, 599, 605, 605, 669, 669], "q = (1/2, 0, 1/2)": [84, 84, 87, 87, 138, 138, 139, 139, 150, 150, 157, 157, 203, 203, 207, 207, 219, 219, 226, 226, 229, 229, 231, 231, 244, 244, 250, 250, 309, 309, 310, 310, 325, 325, 327, 327, 419, 419, 422, 422, 427, 427, 431, 431, 437, 437, 439, 439, 444, 444, 448, 448, 458, 458, 463, 463, 467, 467, 475, 475, 488, 488, 499, 499, 501, 501, 516, 516, 522, 522, 537, 537, 539, 539, 566, 566, 601, 601, 609, 609, 613, 613, 637, 637], "q = (1/2, 1/2, 1/2)": [85, 85, 87, 87, 129, 129, 130, 130, 162, 162, 166, 166, 200, 200, 209, 209, 220, 220, 224, 224, 228, 228, 229, 229, 239, 239, 256, 256, 309, 309, 310, 310, 326, 326, 327, 327, 420, 420, 421, 421, 428, 428, 430, 430, 437, 437, 439, 439, 446, 446, 446, 446, 459, 459, 462, 462, 467, 467, 475, 475, 489, 489, 497, 497, 506, 506, 507, 507, 528, 528, 538, 538, 541, 541, 560, 560, 603, 603, 606, 606, 624, 624, 629, 629], "q = (1/2, 0, 0)": [87, 87, 98, 98, 100, 100, 132, 132, 135, 135, 161, 161, 176, 176, 178, 178, 190, 190, 224, 224, 225, 225, 232, 232, 267, 267, 269, 269, 318, 318, 319, 319, 366, 366, 368, 368, 413, 413, 416, 416, 418, 418, 423, 423, 439, 439, 442, 442, 446, 446, 448, 448, 452, 452, 456, 456, 464, 464, 477, 477, 495, 495, 500, 500, 511, 511, 512, 512, 524, 524, 534, 534, 549, 549, 574, 574, 583, 583, 611, 611, 615, 615, 642, 642], "q = (1/2, 1/2, 0)": [90, 90, 94, 94, 123, 123, 129, 129, 131, 131, 143, 143, 172, 172, 173, 173, 209, 209, 215, 215, 228, 228, 234, 234, 265, 265, 271, 271, 318, 318, 318, 318, 367, 367, 367, 367, 415, 415, 415, 415, 419, 419, 422, 422, 440, 440, 441, 441, 446, 446, 447, 447, 452, 452, 456, 456, 465, 465, 477, 477, 495, 495, 498, 498, 511, 511, 512, 512, 528, 528, 529, 529, 559, 559, 561, 561, 592, 592, 601, 601, 622, 622, 639, 639], "q = (0, 0, 1/2)": [91, 92, 108, 119, 122, 124, 131, 132, 134, 142, 159, 160, 169, 171, 176, 182, 193, 208, 210, 231, 234, 239, 249, 252, 252, 258, 264, 267, 269, 270, 276, 289, 365, 366, 368, 369, 412, 413, 415, 423, 424, 425, 430, 431, 431, 438, 439, 445, 446, 449, 450, 451, 452, 452, 454, 457, 466, 471, 475, 478, 480, 481, 485, 487, 500, 502, 503, 508, 519, 524, 534, 548, 552, 553, 558, 574, 574, 590, 592, 610, 621, 625, 654, 658], "q = (0, 1/2, 1/2)": [92, 92, 111, 111, 115, 115, 137, 137, 150, 150, 159, 159, 161, 161, 179, 179, 203, 203, 223, 223, 233, 233, 251, 251, 255, 255, 266, 266, 269, 269, 284, 284, 366, 366, 369, 369, 413, 413, 419, 419, 423, 423, 430, 430, 434, 434, 444, 444, 446, 446, 450, 450, 452, 452, 455, 455, 468, 468, 478, 478, 482, 482, 484, 484, 501, 501, 505, 505, 523, 523, 537, 537, 552, 552, 572, 572, 574, 574, 602, 602, 634, 634, 648, 648]}, "dispersion_cm-1": {"(ζ, 0, 0)": {"ζ = 0": [0, 0, 0, 51, 75, 83, 102, 112, 128, 137, 139, 145, 150, 156, 166, 183, 228, 231, 234, 241, 253, 254, 258, 263, 264, 267, 281, 282, 308, 309, 323, 325, 340, 341, 379, 380, 404, 406, 410, 416, 420, 422, 428, 429, 435, 437, 437, 442, 446, 449, 451, 453, 455, 457, 458, 462, 463, 465, 467, 467, 472, 481, 483, 487, 491, 495, 495, 516, 528, 531, 534, 536, 558, 563, 570, 573, 585, 593, 596, 601, 607, 608, 644, 667], "ζ = 1/4*": [36, 60, 85, 93, 100, 105, 124, 128, 134, 137, 141, 142, 144, 146, 169, 178, 208, 218, 224, 232, 233, 236, 262, 265, 266, 271, 278, 278, 290, 291, 342, 344, 344, 346, 374, 375, 403, 407, 410, 416, 426, 427, 427, 429, 431, 434, 435, 440, 447, 449, 450, 453, 455, 456, 458, 459, 459, 466, 475, 481, 482, 484, 489, 496, 500, 501, 510, 518, 523, 527, 533, 535, 549, 561, 561, 581, 588, 591, 604, 607, 608, 610, 645, 649], "ζ = 1/2": [87, 87, 98, 98, 100, 100, 132, 132, 135, 135, 161, 161, 176, 176, 178, 178, 190, 190, 224, 224, 225, 225, 232, 232, 267, 267, 269, 269, 318, 318, 319, 319, 366, 366, 368, 368, 413, 413, 416, 416, 418, 418, 423, 423, 439, 439, 442, 442, 446, 446, 448, 448, 452, 452, 456, 456, 464, 464, 477, 477, 495, 495, 500, 500, 511, 511, 512, 512, 524, 524, 534, 534, 549, 549, 574, 574, 583, 583, 611, 611, 615, 615, 642, 642]}, "(0, ζ, 0)": {"ζ = 0": [0, 0, 0, 51, 75, 83, 102, 102, 128, 137, 139, 145, 150, 156, 167, 183, 228, 231, 241, 253, 254, 255, 258, 264, 267, 281, 282, 308, 308, 309, 323, 325, 340, 341, 379, 380, 404, 405, 410, 416, 420, 422, 429, 429, 435, 437, 437, 438, 447, 449, 450, 453, 455, 457, 459, 462, 463, 465, 467, 467, 472, 472, 482, 483, 487, 491, 495, 495, 516, 531, 534, 535, 537, 558, 570, 572, 580, 585, 593, 596, 607, 608, 661, 667], "ζ = 1/4*": [17, 23, 45, 53, 65, 87, 100, 110, 126, 134, 140, 144, 148, 157, 158, 165, 233, 239, 247, 254, 255, 256, 257, 262, 268, 281, 282, 301, 308, 309, 324, 325, 340, 341, 380, 380, 404, 405, 410, 414, 420, 422, 429, 429, 435, 436, 438, 438, 447, 449, 450, 451, 456, 457, 460, 462, 463, 464, 467, 467, 471, 471, 483, 483, 487, 490, 495, 495, 517, 526, 534, 536, 542, 556, 571, 571, 580, 583, 596, 597, 605, 607, 664, 669], "ζ = 1/2": [32, 32, 45, 45, 95, 95, 103, 103, 120, 120, 143, 143, 144, 144, 161, 161, 237, 237, 255, 255, 256, 256, 260, 260, 279, 279, 287, 287, 308, 308, 324, 324, 341, 341, 380, 380, 405, 405, 412, 412, 421, 421, 429, 429, 435, 435, 438, 438, 449, 449, 450, 450, 457, 457, 462, 462, 463, 463, 467, 467, 471, 471, 483, 483, 488, 488, 495, 495, 520, 520, 535, 535, 551, 551, 571, 571, 580, 580, 599, 599, 605, 605, 669, 669]}, "(0, 0, ζ)": {"ζ = 0": [0, 0, 0, 51, 75, 83, 102, 102, 130, 139, 141, 145, 150, 156, 166, 183, 228, 231, 234, 241, 253, 254, 258, 263, 264, 267, 281, 282, 308, 309, 323, 325, 340, 341, 379, 382, 404, 405, 410, 416, 420, 422, 428, 429, 435, 437, 437, 438, 446, 449, 450, 455, 457, 458, 462, 463, 465, 467, 467, 472, 472, 481, 482, 487, 488, 495, 495, 516, 527, 528, 531, 534, 536, 563, 570, 573, 585, 593, 596, 601, 607, 608, 664, 668], "ζ = 1/4*": [53, 64, 88, 98, 100, 111, 117, 130, 137, 142, 144, 147, 159, 162, 168, 178, 208, 223, 224, 226, 238, 244, 249, 251, 256, 257, 264, 274, 277, 277, 342, 344, 350, 351, 364, 364, 408, 409, 413, 417, 422, 426, 428, 430, 437, 439, 440, 441, 445, 447, 447, 454, 455, 456, 458, 458, 465, 467, 469, 480, 485, 490, 491, 493, 494, 495, 500, 508, 509, 520, 530, 538, 539, 564, 572, 573, 574, 595, 600, 610, 611, 631, 640, 664], "ζ = 1/2": [91, 92, 108, 119, 122, 124, 131, 132, 134, 142, 159, 160, 169, 171, 176, 182, 193, 208, 210, 231, 234, 239, 249, 252, 252, 258, 264, 267, 269, 270, 276, 289, 365, 366, 368, 369, 412, 413, 415, 423, 424, 425, 430, 431, 431, 438, 439, 445, 446, 449, 450, 451, 452, 452, 454, 457, 466, 471, 475, 478, 480, 481, 485, 487, 500, 502, 503, 508, 519, 524, 534, 548, 552, 553, 558, 574, 574, 590, 592, 610, 621, 625, 654, 658]}}, "density_of_states": {"bin_width_cm-1": 40, "percent_of_modes": [0, 1, 5, 8, 4, 7, 8, 3, 4, 2, 13, 15, 11, 7, 5, 5, 2]}, "mean_frequency_cm-1": 375, "mean_frequency_by_element_cm-1": {"Sr": 147, "Cr": 318, "O": 460}, "debye_temperature_of_the_mean_frequency_K": 719, "widest_gap_cm-1": 21, "branch_groups": [{"branches": 36, "range_cm-1": [0, 382], "kinetic_energy_percent": {"Cr": 48, "Sr": 33, "O": 19}}, {"branches": 48, "range_cm-1": [403, 669], "kinetic_energy_percent": {"O": 86, "Cr": 14}}], "zero_point_energy_meV_per_atom": 69.7, "vibrational_free_energy_meV_per_atom": {"50 K": 70, "100 K": 69, "200 K": 62, "298 K": 48, "600 K": -30, "1000 K": -189}, "vibrational_entropy_J_per_K_mol_atoms": {"50 K": 0.8, "100 K": 3.4, "200 K": 10.3, "298 K": 16.9, "600 K": 31.8, "1000 K": 43.9}, "isochoric_heat_capacity_J_per_K_mol_atoms": {"50 K": 2.0, "100 K": 6.1, "200 K": 14.2, "298 K": 18.7, "600 K": 23.1, "1000 K": 24.2}, "isochoric_specific_heat_at_298_K_J_per_g_K": 0.513, "mean_on_site_force_constant_N_per_m": {"Sr": 134, "Cr": 363, "O": 212}, "rms_displacement_along_one_axis_at_298_K_Å": {"Sr": 0.078, "Cr": 0.058, "O": 0.07}, "rms_displacement_along_one_axis_at_0_K_Å": {"Sr": 0.039, "Cr": 0.036, "O": 0.051}, "rms_displacement_by_axis_at_298_K_Å": {"Sr": {"a": 0.087, "b": 0.063, "c": 0.081}, "Cr": {"a": 0.057, "b": 0.062, "c": 0.054}, "O": {"a": 0.07, "b": 0.072, "c": 0.067}}}, "structure": {"origin_choice": 2, "cell": {"a": 5.88, "b": 11.648, "c": 5.133}, "sites": [["Sr", "2a", 0.25, 0.25, 0.1387], ["Sr", "2b", 0.25, 0.75, 0.4557], ["Cr", "4c", 0, 0, 0], ["Cr", "4e", 0.25, 0.0068, 0.5036], ["O", "4e", 0.25, 0.0915, 0.8346], ["O", "4e", 0.25, 0.5849, 0.1731], ["O", "8g", 0.003, 0.594, 0.6662]], "relaxed_in": "r²SCAN+U (U = 1 eV on Cr)", "starting_structure": "a measured one from the Crystallography Open Database"}, "ground_state": {"method": "r²SCAN+U", "program": "dft", "energy_above_hull_meV_per_atom": 0, "magnetic_order": "antiferromagnetic"}, "notes_on_the_results": {"notes": ["The zone's boundary is listed only where a wave doubles the cell. The softest mode there has 46% of its kinetic energy on Cr, 28% on O and 26% on Sr, and moves the atoms mostly along a.", "The forces are those of its calculated antiferromagnetic order at 0 K.", "The remaining notes are on the crystal's structure and ground state.", "In its magnetic order, a distortion shifts atoms by up to 0.04 Å, which is averaged out in the structure that is given."]}, "run_times": {"this_property": ["r²SCAN+U single point, 196 runs (spin-polarised): from 29 s (28 atoms, 64 k-points) to 5.3 min (56 atoms, 32 k-points) on 16 vCPUs, summing to 4.9 h.", "PBEsol+U single point (28 atoms, 24 k-points, spin-polarised): 41 s on 4 vCPUs (AMD EPYC).", "PBEsol+U single point (28 atoms, 120 k-points, spin-polarised): 39 s on 16 vCPUs (AMD EPYC).", "PBEsol+U relaxation (28 atoms, 24 k-points, spin-polarised, 5 steps): 24 s on 16 vCPUs (AMD EPYC).", "PBEsol+U single point with band energies, 3 runs (28 atoms, 120 k-points, spin-polarised): from 38 s (bands at 29 k-points) to 85 s (bands at 77 k-points) on 16 vCPUs (AMD EPYC), summing to 2.9 min.", "PBEsol+U DFPT permittivity and Born charges with their ground state (28 atoms, 48 k-points, spin-polarised): 9.7 min on 16 vCPUs (AMD EPYC).", "phonopy, phonon spectrum and thermal properties from given force constants (28 atoms): 5 s on 4 vCPUs (AMD EPYC).", "phonopy, phonon density of states from given force constants (28 atoms): 2 s on 4 vCPUs (AMD EPYC).", "phonopy, phonon dispersion from given force constants (28 atoms): 2 s on 4 vCPUs (AMD EPYC).", "Together these used 83 vCPU-hours."]}}